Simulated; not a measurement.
{"series": "Guests on sites of Ag at the intrinsic stacking fault on (1 1 1) in fcc Ag", "what_changes": "the guest", "about": "These values are gathered from the members' own records, and the series may have further members that aren't given here. A pair of members is compared in the methods that have both. The methods disagree on it if two put it in opposite orders, each by more than any stated margin, and it's otherwise too close to tell if one is within that margin. Signs are counted likewise. A percentage is null where the mean size is within the margin. Agreement between methods doesn't show that they're right.", "quantities": [{"quantity": "the segregation energy on the site nearest the fault's middle, in eV", "methods_and_checks": ["Each energy is against a site far from the fault, and is negative where the fault binds the guest. r²SCAN relaxed a member in our DFT code, with plane waves and PAW, and any other functional is a single point on that structure, scaled to its own volume but for HSE06 and TASK. No segregation energy has been checked directly. The changes that they imply in an intrinsic fault's energy missed their check against four measured alloys of Cu and Ag, with 5 to 10% of solute: all fell, as measured, but the median error was 75% (8 mJ/m²), and the three of Cu fell too far."], "members": [{"member": "Ti on a site of Ag", "note": "In PBEsol the largest moments at the main sites are 0.56, 0.64, 0.57 and 0.57 μB, unlike r²SCAN's, so its energies are of another magnetic state.", "r2SCAN": 0.05, "PBEsol": 0.043, "RPBE": 0.033}, {"member": "V on a site of Ag", "r2SCAN": 0.022, "PBEsol": 0.032, "RPBE": 0.017}, {"member": "Cr on a site of Ag", "r2SCAN": 0.007, "PBEsol": 0.012, "RPBE": 0.006}, {"member": "Mn on a site of Ag", "r2SCAN": 0.003, "PBEsol": 0.009, "RPBE": 0.005}, {"member": "Fe on a site of Ag", "note": "In r²SCAN our DFT code warned of lowered_symmetry. In RPBE our DFT code warned of lowered_symmetry.", "r2SCAN": 0.02, "PBEsol": 0.048, "RPBE": 0.019}, {"member": "Co on a site of Ag", "r2SCAN": 0.081, "PBEsol": 0.062, "RPBE": 0.065}, {"member": "Ni on a site of Ag", "r2SCAN": 0.029, "PBEsol": 0.036, "RPBE": 0.021}, {"member": "Nb on a site of Ag", "note": "In PBEsol the largest moments at the main sites are 0, 0, 0 and 0 μB, unlike r²SCAN's, so its energies are of another magnetic state.", "r2SCAN": 0.046, "PBEsol": 0.073, "RPBE": 0.041, "r2SCAN in VASP": 0.048}, {"member": "Mo on a site of Ag", "note": "In PBEsol the largest moments at the main sites are 1.69, 1.88, 1.75 and 1.7 μB, unlike r²SCAN's, so its energies are of another magnetic state.", "r2SCAN": 0.022, "PBEsol": 0.061, "RPBE": 0.024}, {"member": "Ru on a site of Ag", "note": "In PBEsol the largest moments at the main sites are 0, 0, 0 and 0 μB, unlike r²SCAN's, so its energies are of another magnetic state.", "r2SCAN": 0.111, "PBEsol": 0.072, "RPBE": 0.044}, {"member": "Rh on a site of Ag", "r2SCAN": 0.038, "PBEsol": 0.055, "RPBE": 0.03}, {"member": "Ta on a site of Ag", "r2SCAN": 0.069, "PBEsol": 0.066, "RPBE": 0.051}, {"member": "W on a site of Ag", "note": "In PBEsol the largest moments at the main sites are 0, 0, 0 and 0 μB, unlike r²SCAN's, so its energies are of another magnetic state.", "r2SCAN": 0.041, "PBEsol": 0.094, "RPBE": 0.04}, {"member": "Re on a site of Ag", "note": "In PBEsol the largest moments at the main sites are 0, 0, 0 and 0 μB, unlike r²SCAN's, so its energies are of another magnetic state.", "r2SCAN": 0.065, "PBEsol": 0.095, "RPBE": 0.052}, {"member": "Os on a site of Ag", "note": "In PBEsol the largest moments at the main sites are 0, 0, 0 and 0 μB, unlike r²SCAN's, so its energies are of another magnetic state. In RPBE the largest moments at the main sites are 0, 0, 0 and 0 μB, unlike r²SCAN's, so its energies are of another magnetic state.", "r2SCAN": 0.067, "PBEsol": 0.081, "RPBE": 0.044}], "agreement": {"margin": 0.01, "all methods": {"on_each_member's_sign": {"agree": 13, "disagree": 0, "too_close_to_tell": 2}, "on_each_pair's_order": {"agree": 64, "disagree": 11, "too_close_to_tell": 30}}, "PBEsol against r2SCAN": {"on_each_member's_sign": {"agree": 13, "disagree": 0, "too_close_to_tell": 2}, "on_each_pair's_order": {"agree": 64, "disagree": 10, "too_close_to_tell": 31}, "mean_difference": 0.0112, "mean_absolute_difference_as_percent_of_the_mean_size": 45.3, "mean_absolute_difference_in_changes_between_members_as_percent_of_their_mean_size": 77.4}, "RPBE against r2SCAN": {"on_each_member's_sign": {"agree": 13, "disagree": 0, "too_close_to_tell": 2}, "on_each_pair's_order": {"agree": 77, "disagree": 1, "too_close_to_tell": 27}, "mean_difference": -0.0119, "mean_absolute_difference_as_percent_of_the_mean_size": 27.9, "mean_absolute_difference_in_changes_between_members_as_percent_of_their_mean_size": 46.9}}}, {"quantity": "the segregation energy on the next site, 3.6 Å from the fault's middle, in eV", "methods_and_checks": ["Each energy is against a site far from the fault, and is negative where the fault binds the guest. r²SCAN relaxed a member in our DFT code, with plane waves and PAW, and any other functional is a single point on that structure, scaled to its own volume but for HSE06 and TASK. No segregation energy has been checked directly. The changes that they imply in an intrinsic fault's energy missed their check against four measured alloys of Cu and Ag, with 5 to 10% of solute: all fell, as measured, but the median error was 75% (8 mJ/m²), and the three of Cu fell too far."], "members": [{"member": "Ti on a site of Ag", "note": "In PBEsol the largest moments at the main sites are 0.56, 0.64, 0.57 and 0.57 μB, unlike r²SCAN's, so its energies are of another magnetic state.", "r2SCAN": 0.007, "PBEsol": 0.01, "RPBE": 0.007}, {"member": "V on a site of Ag", "r2SCAN": 0.009, "PBEsol": 0.01, "RPBE": 0.007}, {"member": "Cr on a site of Ag", "r2SCAN": 0.002, "PBEsol": 0.003, "RPBE": 0.002}, {"member": "Mn on a site of Ag", "r2SCAN": 0.003, "PBEsol": 0.002, "RPBE": 0.002}, {"member": "Fe on a site of Ag", "note": "In r²SCAN our DFT code warned of lowered_symmetry. In RPBE our DFT code warned of lowered_symmetry.", "r2SCAN": -0.002, "PBEsol": 0.008, "RPBE": -0.002}, {"member": "Co on a site of Ag", "r2SCAN": 0.005, "PBEsol": 0.015, "RPBE": 0.006}, {"member": "Ni on a site of Ag", "r2SCAN": 0.01, "PBEsol": 0.012, "RPBE": 0.008}, {"member": "Nb on a site of Ag", "note": "In PBEsol the largest moments at the main sites are 0, 0, 0 and 0 μB, unlike r²SCAN's, so its energies are of another magnetic state.", "r2SCAN": 0.013, "PBEsol": 0.015, "RPBE": 0.011, "r2SCAN in VASP": 0.013}, {"member": "Mo on a site of Ag", "note": "In PBEsol the largest moments at the main sites are 1.69, 1.88, 1.75 and 1.7 μB, unlike r²SCAN's, so its energies are of another magnetic state.", "r2SCAN": 0.007, "PBEsol": 0.018, "RPBE": 0.007}, {"member": "Ru on a site of Ag", "note": "In PBEsol the largest moments at the main sites are 0, 0, 0 and 0 μB, unlike r²SCAN's, so its energies are of another magnetic state.", "r2SCAN": 0.014, "PBEsol": 0.026, "RPBE": 0.016}, {"member": "Rh on a site of Ag", "r2SCAN": 0.014, "PBEsol": 0.019, "RPBE": 0.012}, {"member": "Ta on a site of Ag", "r2SCAN": 0.016, "PBEsol": 0.013, "RPBE": 0.012}, {"member": "W on a site of Ag", "note": "In PBEsol the largest moments at the main sites are 0, 0, 0 and 0 μB, unlike r²SCAN's, so its energies are of another magnetic state.", "r2SCAN": 0.014, "PBEsol": 0.023, "RPBE": 0.013}, {"member": "Re on a site of Ag", "note": "In PBEsol the largest moments at the main sites are 0, 0, 0 and 0 μB, unlike r²SCAN's, so its energies are of another magnetic state.", "r2SCAN": 0.014, "PBEsol": 0.029, "RPBE": 0.013}, {"member": "Os on a site of Ag", "note": "In PBEsol the largest moments at the main sites are 0, 0, 0 and 0 μB, unlike r²SCAN's, so its energies are of another magnetic state. In RPBE the largest moments at the main sites are 0, 0, 0 and 0 μB, unlike r²SCAN's, so its energies are of another magnetic state.", "r2SCAN": 0.023, "PBEsol": 0.027, "RPBE": 0.022}], "agreement": {"margin": 0.01, "all methods": {"on_each_member's_sign": {"agree": 7, "disagree": 0, "too_close_to_tell": 8}, "on_each_pair's_order": {"agree": 17, "disagree": 0, "too_close_to_tell": 88}}, "PBEsol against r2SCAN": {"on_each_member's_sign": {"agree": 7, "disagree": 0, "too_close_to_tell": 8}, "on_each_pair's_order": {"agree": 21, "disagree": 0, "too_close_to_tell": 84}, "mean_difference": 0.0054, "mean_absolute_difference_as_percent_of_the_mean_size": 58.2, "mean_absolute_difference_in_changes_between_members_as_percent_of_their_mean_size": null}, "RPBE against r2SCAN": {"on_each_member's_sign": {"agree": 7, "disagree": 0, "too_close_to_tell": 8}, "on_each_pair's_order": {"agree": 20, "disagree": 0, "too_close_to_tell": 85}, "mean_difference": -0.000867, "mean_absolute_difference_as_percent_of_the_mean_size": 12.4, "mean_absolute_difference_in_changes_between_members_as_percent_of_their_mean_size": null}}}]}